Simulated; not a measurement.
{"formula": "TeSe2", "space_group": "R-3m", "property": "point defect", "of": {"defect": "Se vacancy"}, "method": {"name": "r²SCAN+rVV10 supercell at one k-point, searched from several starting structures in PBEsol, corrected for its size, and set against HSE06's band edges", "program": "VASP 6.6.1, with our DFT code for the band edges and the permittivity, and pydefect 0.10.1 for the correction", "known_error": "Seven anion vacancies' levels were 0.6 eV from measured ones on average; formation energies were 0.5 eV off for Schottky and Frenkel pairs, nearly all in halides, and a like calculation of neutral oxygen vacancies was 0.8 eV off."}, "notes": ["Charges from +2 to 0 were calculated, in a supercell of 48 atoms whose images lie 11.0 Å apart. There, at one mean-value k-point, away from Γ, VASP relaxed seven defect structures with PBEsol, and then, with r²SCAN+rVV10, the best at each charge that the defect held. A relaxation stops, often at its first step in the second functional, once it is predicted to gain under 4 meV more in the first or 8 meV in the second, and that gain is counted. One that runs out of steps may have up to 50 meV left. The size correction (after Kumagai and Oba) uses a static permittivity of 10 to 165 by axis, from our DFT code's perturbation theory with r²SCAN. That functional gives this crystal a direct gap of only 0.25 eV, so the permittivity is a rough one, from a coarse k-mesh that avoids the points of high symmetry.", "The remaining notes are on the crystal's structure and ground state.", "The ground state's two gaps alone don't show whether spin–orbit coupling has inverted the bands.", "With spin–orbit coupling a gap in r²SCAN+rVV10 is usually too narrow, unless the bands are inverted, so it needn't be nearer the real one than the gap without."], "caution": "Some of these results are doubtful; see the notes after them.", "structure": {"cell": {"a": 3.937, "c": 18.792}, "sites": [["Te", "3a", 0, 0, 0], ["Se", "6c", 0, 0, 0.2448]], "relaxed_in": "r²SCAN+rVV10", "starting_structure": "a calculated one from the Alexandria database"}, "values": {"host_band_gap_eV": 0.41, "stable_charges": [2, 0], "further_charges_may_be_stable": true, "transition_levels": [{"charges": "+2/0", "above_valence_band_eV": 0.31, "below_conduction_band_eV": 0.1}], "formation_energy_with_fermi_level_at_valence_band_top_eV": {"+2": 0.12, "0": 0.73}, "formation_energy_with_fermi_level_in_mid_gap_eV": 0.52, "growth_for_these_energies": {"favours_the_defect": "most", "chemical_potentials_from_elements_at_0_K_eV": {"Se": 0.0}, "in_equilibrium_with": ["the phases into which the crystal would decompose, in its place", "elemental Se"]}}, "ground_state": {"method": "r²SCAN+rVV10", "program": "our DFT code", "energy_above_hull_meV_per_atom": 19, "magnetic_order": "none"}, "notes_on_the_results": {"notes": ["Aligned by the mean electrostatic potential, HSE06's valence-band top lies 0.11 eV below r²SCAN+rVV10's, and its conduction-band bottom 0.08 eV above r²SCAN+rVV10's, whose gap is 0.22 eV with the supercell's settings. These values leave out spin–orbit coupling, which narrows the ground state's gap by 0.12 eV. Unless it is said below, a deep level stays put while those edges move, so its depth changes by that edge's shift.", "The level (+2/0) is where those two charges cross, but the charge +1 may be stable between them, since not every starting structure settled in the search for a distortion that traps its electron. The charge of 0 may not be stable at all, since the state at a charge of +1 may lie lower.", "At a charge of +2, its 3 nearest Te (at first 2.82 Å away) move by under 0.05 Å on average. At a charge of 0, its 3 nearest Te (at first 2.82 Å away) move by up to 0.2 Å inwards.", "These energies put the crystal 15 meV per atom above its competing phases of other formulas, which is within the functional's error, so it is taken as level with them, which narrows the chemical potentials' range or fixes them.", "No run was made at a negative charge, since the search stops where PBEsol shows no level of the defect's own for more electrons, so such a state isn't ruled out. Not every starting structure settled in the search for a distortion that traps an electron at a charge of +2, so a lower state at a charge of +1 may have been missed.", "These further numbers aren't settled. By r²SCAN+rVV10's own states, at +2, +1 and 0, (+2/+1) lies 0.05 eV inside the conduction band.", "The remaining notes are on the crystal's structure and ground state.", "The crystal lies 19 meV per atom above another structure of this formula, one from the Materials Project in space group C2, whose strongest bonds, judged by their lengths, form chains.", "In r²SCAN+rVV10, a gap as narrow as this crystal's is often half the real one, or less."]}, "run_times": {"this_property": ["Our DFT code, r²SCAN single point, 2 runs (3 atoms): 6 s (108 k-points) and 6 s (500 k-points) on 4 vCPUs (AMD EPYC).", "Our DFT code, r²SCAN single point with band energies, 5 runs (3 atoms, 256 k-points): from 5 s (bands at 15 k-points) to 9 s (bands at 156 k-points) on 4 vCPUs (AMD EPYC), summing to 31 s.", "Our DFT code, HSE06 single point with band energies, 2 runs (3 atoms, 196 k-points, bands at 3 k-points): 26 to 27 s each on 16 vCPUs (AMD EPYC).", "Our DFT code, r²SCAN DFPT permittivity and Born charges with their ground state (3 atoms, 108 k-points): 91 s on 4 vCPUs (AMD EPYC).", "Our DFT code, r²SCAN DFPT Γ-point phonons with their ground state (3 atoms, 108 k-points): 2.6 min on 4 vCPUs (AMD EPYC).", "pydefect, finite-size charge corrections, 6 runs: 2 to 3 s each on 4 vCPUs, summing to 16 s.", "Its runs, timed or not, include those on the perfect crystal, and any on an element, but not those behind its hull of competing phases."]}}